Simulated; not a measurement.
{"formula": "Cu2PSe3", "space_group": "Imm2", "property": "orbital make-up of the electronic states", "method": {"name": "r²SCAN, with Löwdin's projections of the states", "program": "our DFT code", "known_error": "In our tests on 61 crystals, our DFT code and VASP agreed within 0.05 eV on a centre and 1 point on a share nine times in ten, but another choice of orbitals often changes a share by 10 to 60% of itself, and typically moves a centre by 0.1 eV, or by 0.3 for an early metal's d and 0.7 for a metal's p."}, "notes": ["Our DFT code projects the states on free atoms' orbitals, made orthogonal by Löwdin's method, and our own script averages over energy, so counts and shares are approximate.", "A shell's centre is the mean energy of the middle 80% of its filled states, over all its element's atoms, and its marks are the means around their 10% and 90% points. Its count includes its share of the bonds, so a formally empty shell has one too.", "Energies are from the Fermi level, and states are counted down to −12 eV, or −17 for P 3p and Se 4p. A shell may have gaps between its marks, so its centre is a mean and needn't be a level. Weight in a distant band can pull a mark far out, and the centre too.", "Densities of states are of both spins, and are converged to about 5%, except beside narrow peaks and in dips. Those at the Fermi level are averaged over about 0.1 eV, so beside a steep edge they take in its tail.", "The rest of the states lies in shells that aren't named, such as most elements' outer s, or in no orbital, as between the atoms. Most metals' empty p shells aren't projected on, so their neighbours' counts and shares take in part of that weight.", "These states are calculated without spin–orbit coupling, which would split Se 4p."], "values": {"filled_shells": {"Cu 3d": {"electrons_per_atom": 9.8, "centre_eV": -1.98, "lower_mark_eV": -3.6, "upper_mark_eV": -0.9}, "P 3p": {"electrons_per_atom": 3.0, "centre_eV": null, "lower_mark_eV": null, "upper_mark_eV": -1.4}, "Se 4p": {"electrons_per_atom": 4.5, "centre_eV": -3.93, "lower_mark_eV": -6.9, "upper_mark_eV": -0.8}}, "states_at_the_fermi_level_per_eV_per_atom": 0.26, "mean_states_per_eV_per_atom_in_ranges_from_the_fermi_level": {"−1.5 to 0 eV": 0.94, "−0.3 to 0 eV": 0.55, "0 to 0.3 eV": 0.11, "0 to 1.5 eV": 0.082}, "shares_at_the_fermi_level_percent": {"Se 4p": 49, "Cu 3d": 37, "P 3p": 7, "the rest": 7}, "states_at_the_fermi_level_per_eV_per_atom_of_its_element": {"Cu 3d": 0.28, "P 3p": 0.11, "Se 4p": 0.25}}, "structure": {"cell": {"a": 4.315, "b": 11.357, "c": 5.032}, "sites": [["Cu", "4d", 0, 0.3358, 0], ["P", "2a", 0, 0, 0.0044], ["Se", "2b", 0, 0.5, 0.3044], ["Se", "4d", 0, 0.1611, 0.2729]], "relaxed_in": "r²SCAN", "starting_structure": "a calculated one from the Alexandria database"}, "ground_state": {"method": "r²SCAN", "program": "our DFT code", "energy_above_hull_meV_per_atom": 46, "magnetic_order": "none"}, "notes_on_the_results": {"notes": ["Part of P 3p lies far down, among the s bands, which pull its lower mark down to −13.7 eV, and can pull its centre too, which comes out at −5.86 eV, so neither is given as a value.", "Within 1.5 eV of the Fermi level the density of states, per eV and atom and averaged over about 0.1 eV, is highest (1.78) at the lower end of that range. Within 1.5 eV of the Fermi level it is lowest (0.059) at +0.75 eV."]}, "run_times": {"this_property": ["Our DFT code, r²SCAN single point with density of states (6 atoms, 9×9×9 k-mesh, 16×16×16 k-mesh for the density of states): 51 s on 16 vCPUs (AMD EPYC)."]}}